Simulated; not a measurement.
{"formula": "KNOF2", "space_group": "Pnma", "property": "infrared spectrum", "method": {"name": "r²SCAN, from the harmonic vibrations at Γ and the Born charges", "program": "dft", "known_error": "In our tests of r²SCAN on 200 measured infrared and Raman lines of 41 crystals, half of the frequencies were within 1.6% and nine in ten within 7%, soft ones worst, but no intensity was compared with a measurement."}, "notes": ["By symmetry, the optical modes are 9Ag + 6B1g + 9B2g + 6B3g, seen in Raman spectra alone; 8B1u + 5B2u + 8B3u, seen in infrared spectra alone; and 6Au, seen in neither.", "Only a few kinds of bond are examined in naming a mode's motion, so it may also stretch others.", "The lines are at their harmonic, transverse frequencies. Stability away from Γ wasn't calculated. Intensities are areas, averaged over directions and for a mole of the formula as it's written. A relative one has the largest as 100, and is null where symmetry forbids the line. Brackets give the direction of the field that is absorbed. Only the main shares of the kinetic energy are given.", "The remaining notes are on the crystal's structure and ground state.", "The gap in r²SCAN is typically 20 to 30% too narrow, by our tests."], "caution": "The crystal's structure or ground state is in some doubt; see the notes after the results.", "values": {"infrared_active_lines": 21, "strongest_line_cm-1": 2028, "its_intensity_km_per_mol": 518, "total_intensity_km_per_mol": 1524, "highest_polar_longitudinal_frequency_cm-1": 2065, "lines": [{"frequency_cm-1": 59, "symmetry": "Ag", "relative_intensity": null, "raman_active": true, "kinetic_energy": "F 45%, O 27%"}, {"frequency_cm-1": 66, "symmetry": "B1g", "relative_intensity": null, "raman_active": true, "kinetic_energy": "F 34%, O 34%, N 18%"}, {"frequency_cm-1": 69, "symmetry": "Ag", "relative_intensity": null, "raman_active": true, "kinetic_energy": "K 44%, F 30%"}, {"frequency_cm-1": 78, "symmetry": "Au", "relative_intensity": null, "raman_active": false, "kinetic_energy": "F 44%, O 42%"}, {"frequency_cm-1": 82, "symmetry": "B2g", "relative_intensity": null, "raman_active": true, "kinetic_energy": "O 27%, N 26%, F 24%"}, {"frequency_cm-1": 88, "symmetry": "B3g", "relative_intensity": null, "raman_active": true, "kinetic_energy": "F 41%, O 40%, N 17%", "motion": "shifts NO groups"}, {"frequency_cm-1": 92, "symmetry": "B2u (∥ b)", "relative_intensity": 1, "raman_active": false, "kinetic_energy": "F 54%, O 24%, K 18%"}, {"frequency_cm-1": 93, "symmetry": "B3u (∥ a)", "relative_intensity": 0, "raman_active": false, "kinetic_energy": "O 44%, N 26%, K 23%", "motion": "shifts NO groups"}, {"frequency_cm-1": 94, "symmetry": "Au", "relative_intensity": null, "raman_active": false, "kinetic_energy": "K 59%, F 40%"}, {"frequency_cm-1": 95, "symmetry": "B3g", "relative_intensity": null, "raman_active": true, "kinetic_energy": "K 59%, F 35%"}, {"frequency_cm-1": 96, "symmetry": "Ag", "relative_intensity": null, "raman_active": true, "kinetic_energy": "O 47%, K 31%"}, {"frequency_cm-1": 96, "symmetry": "B3u (∥ a)", "relative_intensity": 0, "raman_active": false, "kinetic_energy": "O 33%, F 30%, K 30%"}, {"frequency_cm-1": 99, "symmetry": "B1u (∥ c)", "relative_intensity": 0, "raman_active": false, "kinetic_energy": "O 65%, N 19%", "motion": "shifts NO groups"}, {"frequency_cm-1": 103, "symmetry": "B2g", "relative_intensity": null, "raman_active": true, "kinetic_energy": "O 64%, N 21%", "motion": "shifts NO groups"}, {"frequency_cm-1": 111, "symmetry": "B1g", "relative_intensity": null, "raman_active": true, "kinetic_energy": "F 61%, K 38%"}, {"frequency_cm-1": 131, "symmetry": "B2g", "relative_intensity": null, "raman_active": true, "kinetic_energy": "K 67%, F 21%"}, {"frequency_cm-1": 132, "symmetry": "B1u (∥ c)", "relative_intensity": 1, "raman_active": false, "kinetic_energy": "K 49%, F 18%, N 17%"}, {"frequency_cm-1": 135, "symmetry": "Ag", "relative_intensity": null, "raman_active": true, "kinetic_energy": "K 60%, F 17%"}, {"frequency_cm-1": 139, "symmetry": "B1u (∥ c)", "relative_intensity": 0, "raman_active": false, "kinetic_energy": "K 52%, F 38%"}, {"frequency_cm-1": 147, "symmetry": "B3g", "relative_intensity": null, "raman_active": true, "kinetic_energy": "F 95%"}, {"frequency_cm-1": 150, "symmetry": "B2u (∥ b)", "relative_intensity": 4, "raman_active": false, "kinetic_energy": "F 91%"}, {"frequency_cm-1": 151, "symmetry": "B2g", "relative_intensity": null, "raman_active": true, "kinetic_energy": "K 78%, F 16%"}, {"frequency_cm-1": 151, "symmetry": "Au", "relative_intensity": null, "raman_active": false, "kinetic_energy": "F 80%, N 16%"}, {"frequency_cm-1": 158, "symmetry": "B1g", "relative_intensity": null, "raman_active": true, "kinetic_energy": "F 67%, K 32%"}, {"frequency_cm-1": 165, "symmetry": "B3u (∥ a)", "relative_intensity": 6, "raman_active": false, "kinetic_energy": "K 65%, F 19%"}, {"frequency_cm-1": 167, "symmetry": "B1g", "relative_intensity": null, "raman_active": true, "kinetic_energy": "F 90%"}, {"frequency_cm-1": 170, "symmetry": "Au", "relative_intensity": null, "raman_active": false, "kinetic_energy": "F 63%, K 33%"}, {"frequency_cm-1": 180, "symmetry": "B1u (∥ c)", "relative_intensity": 12, "raman_active": false, "kinetic_energy": "F 62%, K 33%"}, {"frequency_cm-1": 186, "symmetry": "Ag", "relative_intensity": null, "raman_active": true, "kinetic_energy": "F 54%, K 39%"}, {"frequency_cm-1": 189, "symmetry": "B3u (∥ a)", "relative_intensity": 7, "raman_active": false, "kinetic_energy": "F 47%, K 45%"}, {"frequency_cm-1": 190, "symmetry": "B3g", "relative_intensity": null, "raman_active": true, "kinetic_energy": "F 63%, K 24%"}, {"frequency_cm-1": 191, "symmetry": "Au", "relative_intensity": null, "raman_active": false, "kinetic_energy": "F 63%, O 22%"}, {"frequency_cm-1": 191, "symmetry": "B2u (∥ b)", "relative_intensity": 16, "raman_active": false, "kinetic_energy": "F 56%, K 40%"}, {"frequency_cm-1": 199, "symmetry": "B2g", "relative_intensity": null, "raman_active": true, "kinetic_energy": "F 82%"}, {"frequency_cm-1": 214, "symmetry": "B3g", "relative_intensity": null, "raman_active": true, "kinetic_energy": "F 56%, O 21%, K 15%"}, {"frequency_cm-1": 221, "symmetry": "B1u (∥ c)", "relative_intensity": 4, "raman_active": false, "kinetic_energy": "F 77%, K 19%"}, {"frequency_cm-1": 227, "symmetry": "Ag", "relative_intensity": null, "raman_active": true, "kinetic_energy": "F 78%"}, {"frequency_cm-1": 228, "symmetry": "B2u (∥ b)", "relative_intensity": 36, "raman_active": false, "kinetic_energy": "F 54%, O 34%"}, {"frequency_cm-1": 231, "symmetry": "B2g", "relative_intensity": null, "raman_active": true, "kinetic_energy": "F 79%"}, {"frequency_cm-1": 240, "symmetry": "B3u (∥ a)", "relative_intensity": 4, "raman_active": false, "kinetic_energy": "F 83%"}, {"frequency_cm-1": 247, "symmetry": "B1g", "relative_intensity": null, "raman_active": true, "kinetic_energy": "O 39%, F 39%"}, {"frequency_cm-1": 318, "symmetry": "Ag", "relative_intensity": null, "raman_active": true, "kinetic_energy": "F 56%, O 28%, N 15%"}, {"frequency_cm-1": 324, "symmetry": "B1u (∥ c)", "relative_intensity": 13, "raman_active": false, "kinetic_energy": "F 45%, O 40%"}, {"frequency_cm-1": 338, "symmetry": "B3u (∥ a)", "relative_intensity": 5, "raman_active": false, "kinetic_energy": "F 63%, O 27%"}, {"frequency_cm-1": 355, "symmetry": "B2g", "relative_intensity": null, "raman_active": true, "kinetic_energy": "F 52%, O 36%"}, {"frequency_cm-1": 443, "symmetry": "B3g", "relative_intensity": null, "raman_active": true, "kinetic_energy": "N 58%, O 32%", "motion": "turns NO groups"}, {"frequency_cm-1": 444, "symmetry": "Au", "relative_intensity": null, "raman_active": false, "kinetic_energy": "N 58%, O 32%", "motion": "turns NO groups"}, {"frequency_cm-1": 462, "symmetry": "B2u (∥ b)", "relative_intensity": 32, "raman_active": false, "kinetic_energy": "N 65%, O 26%", "motion": "turns NO groups"}, {"frequency_cm-1": 477, "symmetry": "B1g", "relative_intensity": null, "raman_active": true, "kinetic_energy": "N 68%, O 22%", "motion": "turns NO groups"}, {"frequency_cm-1": 477, "symmetry": "Ag", "relative_intensity": null, "raman_active": true, "kinetic_energy": "N 69%, O 20%", "motion": "turns NO groups"}, {"frequency_cm-1": 483, "symmetry": "B3u (∥ a)", "relative_intensity": 24, "raman_active": false, "kinetic_energy": "N 67%, O 17%, F 15%", "motion": "turns NO groups"}, {"frequency_cm-1": 516, "symmetry": "B1u (∥ c)", "relative_intensity": 6, "raman_active": false, "kinetic_energy": "N 71%, F 17%", "motion": "turns NO groups"}, {"frequency_cm-1": 518, "symmetry": "B2g", "relative_intensity": null, "raman_active": true, "kinetic_energy": "N 70%, F 19%", "motion": "turns NO groups"}, {"frequency_cm-1": 2028, "symmetry": "B1u (∥ c)", "relative_intensity": 100, "raman_active": false, "kinetic_energy": "N 53%, O 47%", "motion": "stretches N–O"}, {"frequency_cm-1": 2032, "symmetry": "Ag", "relative_intensity": null, "raman_active": true, "kinetic_energy": "N 54%, O 46%", "motion": "stretches N–O"}, {"frequency_cm-1": 2036, "symmetry": "B3u (∥ a)", "relative_intensity": 20, "raman_active": false, "kinetic_energy": "N 54%, O 46%", "motion": "stretches N–O"}, {"frequency_cm-1": 2060, "symmetry": "B2g", "relative_intensity": null, "raman_active": true, "kinetic_energy": "N 54%, O 46%", "motion": "stretches N–O"}]}, "structure": {"cell": {"a": 6.838, "b": 6.279, "c": 7.309}, "sites": [["K", "4c", 0.1152, 0.25, 0.1172], ["N", "4c", 0.0191, 0.25, 0.7117], ["O", "4c", 0.0485, 0.25, 0.5628], ["F", "8d", 0.1739, 0.0186, 0.8156]], "relaxed_in": "r²SCAN", "starting_structure": "a calculated one from the Materials Project"}, "ground_state": {"method": "r²SCAN", "program": "dft", "energy_above_hull_meV_per_atom": 0, "magnetic_order": "none"}, "notes_on_the_results": {"notes": ["The Born charges, as means over directions and each element's atoms, are 1.18 for K, 1.62 for N, −0.48 for O and −1.16 for F. A line's dipole needn't follow from the mean Born charges, since their principal values run from 0.62 to 2.62 for N, from −1.72 to 0.24 for O and from −1.75 to −0.81 for F.", "The remaining notes are on the crystal's structure and ground state.", "The crystal's relaxation moved far from the starting structure."]}, "run_times": {"this_property": ["r²SCAN DFPT Γ-point phonons, permittivity and Born charges with their ground state (20 atoms, 36 k-points, further k-points of its own for the field's response): 34 s on 16 vCPUs (AMD EPYC)."]}}